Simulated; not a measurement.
{"formula": "C8H24AsInSi2", "space_group": "P-1", "property": "Bader charges", "method": {"name": "r²SCAN+rVV10, with Bader's analysis of the density", "program": "our DFT code", "known_error": "In our tests on over 100 crystals, our DFT code's and VASP's mean charges of an element differed by 0.01 e in the median, and by about 0.3 e at most, in perchlorates, where our DFT code's match a calculation with all the electrons."}, "notes": ["Sites are numbered by element in the order of the structure's list, and are given only where an element's atoms differ by 0.05 e or more.", "A Bader charge is not an oxidation state: in a salt it's usually smaller, and in an alloy it also counts how the atoms share the space.", "Our own script averages the atoms' charges, and gives any maximum of the density on a bond between two like atoms of a non-metal or metalloid to those atoms.", "The remaining notes are on the crystal's structure and ground state.", "In a crystal of molecules, the gap in r²SCAN+rVV10 was typically 35 to 45% narrower than by G₀W₀ in our tests."], "values": {"mean_charges_e": {"In": 1.11, "Si": 2.71, "C": -0.7, "As": -1.39, "H": 0.02}, "charges_of_unlike_sites_e": {"C1": -0.79, "C2": -0.41, "C3": -0.79, "C4": -0.79, "C5": -0.42, "C6": -0.78, "C7": -0.79, "C8": -0.81}, "mean_basin_volumes_Å3": {"In": 21.9, "Si": 5.8, "C": 14.3, "As": 33.5, "H": 7.3}}, "structure": {"cell": {"a": 9.16, "b": 9.203, "c": 9.591, "alpha": 78.12, "beta": 83.44, "gamma": 66.28}, "sites": [["In", "2i", 0.0507, 0.1658, 0.0694], ["Si", "2i", 0.192, 0.1189, 0.6454], ["Si", "2i", 0.252, 0.6816, 0.2535], ["C", "2i", 0.1214, 0.1545, 0.4607], ["C", "2i", 0.1296, 0.6136, 0.8698], ["C", "2i", 0.2289, 0.4842, 0.2917], ["C", "2i", 0.2566, 0.283, 0.6626], ["C", "2i", 0.3021, 0.122, 0.0773], ["C", "2i", 0.3195, 0.7163, 0.4162], ["C", "2i", 0.364, 0.9201, 0.6852], ["C", "2i", 0.4019, 0.6834, 0.1042], ["As", "2i", 0.0083, 0.8889, 0.1813], ["H", "2i", 0.0235, 0.2721, 0.4357], ["H", "2i", 0.0807, 0.0627, 0.4452], ["H", "2i", 0.1993, 0.6385, 0.7747], ["H", "2i", 0.0687, 0.541, 0.847], ["H", "2i", 0.1479, 0.4783, 0.3835], ["H", "2i", 0.1594, 0.4018, 0.6441], ["H", "2i", 0.1816, 0.4643, 0.2011], ["H", "2i", 0.2184, 0.1538, 0.3823], ["H", "2i", 0.2359, 0.7156, 0.5069], ["H", "2i", 0.2113, 0.5428, 0.9555], ["H", "2i", 0.3003, 0.2652, 0.7687], ["H", "2i", 0.3149, 0.2356, 0.0742], ["H", "2i", 0.3535, 0.0402, 0.1749], ["H", "2i", 0.3322, 0.8318, 0.3967], ["H", "2i", 0.3316, 0.8197, 0.6792], ["H", "2i", 0.3442, 0.3844, 0.3154], ["H", "2i", 0.3531, 0.2847, 0.5845], ["H", "2i", 0.3695, 0.0685, -0.0133], ["H", "2i", 0.3668, 0.667, 0.0054], ["H", "2i", 0.407, 0.9013, 0.7918], ["H", "2i", 0.4199, 0.7962, 0.0831], ["H", "2i", 0.4359, 0.6218, 0.4462], ["H", "2i", 0.4636, 0.9157, 0.6088], ["H", "2i", 0.4831, 0.4146, 0.8669]], "relaxed_in": "r²SCAN+rVV10", "starting_structure": "a calculated one from the Materials Project"}, "ground_state": {"method": "r²SCAN+rVV10", "program": "our DFT code", "energy_above_hull_meV_per_atom": 79, "magnetic_order": "none"}, "run_times": {"this_property": ["Our DFT code, r²SCAN+rVV10 single point with Bader charges (72 atoms, 60 k-points): 24 s on 16 vCPUs (AMD EPYC)."]}}